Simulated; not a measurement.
{"formula": "CdMn2SnCl8", "space_group": "P2/m", "property": "Mössbauer parameters", "of": {"nucleus": "119Sn"}, "method": {"name": "r²SCAN+rVV10", "program": "dft", "known_error": "In our tests its isomer shifts missed 27 measured ones by 0.12 mm/s on average, and its splittings were typically a quarter off, and too large for tin(II)."}, "notes": ["The parameters are for atoms at rest. Velocities are for the γ ray of 23.87 keV. They are calculated without the U, on the structure and in the magnetic order that r²SCAN+U+rVV10 gave. The splitting has the sign of eQVzz, for the excited level's tabulated quadrupole moment Q of −132 mb (Stone, IAEA, INDC(NDS)-0833, 2021).", "The hyperfine field rests on the calculated magnetic order, leaves out its orbital and dipolar parts, and isn't given as a value. At Sb in Pd₂MnSb it was 15% too large (Phys. Rev. C 13, OSTI 7362589).", "The isomer shift is against CaSnO₃ or SnO₂, from the density at the nucleus by a straight line that is fitted to the measured shifts of 27 sites. How well it ranks similar crystals hasn't been tested.", "Spin–orbit coupling is left out, which can move the gradients at and beside Sn. In our tests it moved some heavy elements' by next to nothing, and Bi's in Bi₂Se₃ by over half.", "The gradients are those of the magnetic state, whose order, uneven filling of the orbitals or slight distortion can give a site a gradient or an asymmetry that the structure's symmetry forbids.", "The remaining notes are on the crystal's structure and ground state.", "In our tests on five chlorides and bromides, the gap in r²SCAN with a U was up to 1.5 eV too narrow.", "r²SCAN+U+rVV10 can choose the wrong magnetic order, or give one to a crystal that really has none."], "values": {"sites": {"Sn": {"isomer_shift_mm_per_s": 4.4, "quadrupole_splitting_mm_per_s": 0.16, "Vzz_1e21_V_per_m2": -1.96, "asymmetry": 0.25, "Vzz_axis": "along b", "contact_hyperfine_field_T": null}}}, "structure": {"cell": {"a": 5.982, "b": 7.797, "c": 6.317, "beta": 90.38}, "sites": [["Cd", "1a", 0, 0, 0], ["Mn", "2l", 0.5, 0.2432, 0.5], ["Sn", "1b", 0, 0.5, 0], ["Cl", "2m", 0.2645, 0, 0.6551], ["Cl", "2n", 0.276, 0.5, 0.6401], ["Cl", "4o", 0.2565, 0.2338, 0.1697]], "relaxed_in": "r²SCAN+U+rVV10 (U = 1.7 eV on Mn)", "starting_structure": "a calculated one from the Alexandria database"}, "ground_state": {"method": "r²SCAN+U+rVV10", "program": "dft", "energy_above_hull_meV_per_atom": 45, "magnetic_order": "antiferromagnetic"}, "notes_on_the_results": {"notes": ["At Sn the calculation gives a contact hyperfine field of zero.", "By Löwdin's projections, Sn's valence shell holds 1.96 s and 1.32 p electrons, of which the p orbital along the axis of Vzz holds 0.46 electrons, and the two across it 0.43 each on average. These counts move charge from anions to cations, so they compare only between sites with like neighbours, and to about 0.03 electron. In our tests an imbalance of under 0.2 electron followed the gradient poorly. In a few test crystals an s electron was worth about +3.6 mm/s of shift, and a p electron −0.4."]}, "run_times": {"this_property": ["r²SCAN+rVV10 single point, 2 runs (24 atoms, spin-polarised): 11 s (72 k-points) and 13 s (16 k-points) on 16 vCPUs.", "r²SCAN+rVV10 single point with electric field gradients (24 atoms, 72 k-points, spin-polarised): 18 s on 16 vCPUs (AMD EPYC).", "r²SCAN+rVV10 single point (24 atoms, 72 k-points, spin-polarised): 72 s on 16 vCPUs (Intel Xeon).", "Together these used 30 vCPU-minutes."]}}